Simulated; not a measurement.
{"formula": "VCoRuIr", "space_group": "Pmmm", "property": "orbital make-up of the electronic states", "method": {"name": "r²SCAN, with Löwdin's projections of the states", "program": "our DFT code", "known_error": "In our tests on 61 crystals, our DFT code and VASP agreed within 0.05 eV on a centre and 1 point on a share nine times in ten, but another choice of orbitals often changes a share by 10 to 60% of itself, and typically moves a centre by 0.1 eV, or by 0.3 for an early metal's d and 0.7 for a metal's p."}, "notes": ["Our DFT code projects the states on free atoms' orbitals, made orthogonal by Löwdin's method, and our own script averages over energy, so counts and shares are approximate.", "A shell's centre is the mean energy of the middle 80% of its filled states, over all its element's atoms, and its marks are the means around their 10% and 90% points. Its count includes its share of the bonds, so a formally empty shell has one too.", "Energies are from the Fermi level, and states are counted down to −12 eV, or −17 for V 3d. A shell may have gaps between its marks, so its centre is a mean and needn't be a level. Weight in a distant band can pull a mark far out, and the centre too.", "Densities of states are of both spins, and are converged to about 5%, except beside narrow peaks and in dips. Those at the Fermi level are averaged over about 0.1 eV, so beside a steep edge they take in its tail.", "The rest of the states lies in shells that aren't named, such as most elements' outer s, or in no orbital, as between the atoms. Most metals' empty p shells aren't projected on, so their neighbours' counts and shares take in part of that weight.", "These states are calculated without spin–orbit coupling, which would split Ir 5d.", "The remaining notes are on the crystal's structure and ground state.", "r²SCAN puts the magnetic metals Cr, Fe and Co too low in energy beside many of their compounds, so one that has been made can seem unstable, most of all where that element is among its competing phases.", "r²SCAN can give a metal moments that are too large, or that the real one lacks, and can choose the wrong order."], "values": {"filled_shells": {"V 3d": {"electrons_per_atom": 3.8, "centre_eV": -2.49, "lower_mark_eV": -5.2, "upper_mark_eV": -0.6}, "Co 3d": {"electrons_per_atom": 7.7, "centre_eV": -2.18, "lower_mark_eV": -4.6, "upper_mark_eV": -0.6}, "Ru 4d": {"electrons_per_atom": 7.3, "centre_eV": -3.02, "lower_mark_eV": -5.5, "upper_mark_eV": -0.7}, "Ir 5d": {"electrons_per_atom": 7.9, "centre_eV": -3.66, "lower_mark_eV": -5.6, "upper_mark_eV": -1.0}}, "states_at_the_fermi_level_per_eV_per_atom": 0.88, "mean_states_per_eV_per_atom_in_ranges_from_the_fermi_level": {"−1.5 to 0 eV": 1.26, "−0.3 to 0 eV": 0.95, "0 to 0.3 eV": 0.69, "0 to 1.5 eV": 1.11}, "shares_at_the_fermi_level_percent": {"Co 3d": 30, "Ru 4d": 29, "Ir 5d": 17, "V 3d": 16, "the rest": 9}, "states_at_the_fermi_level_per_eV_per_atom_of_its_element": {"V 3d": 0.57, "Co 3d": 1.06, "Ru 4d": 1.01, "Ir 5d": 0.59}}, "structure": {"cell": {"a": 3.596, "b": 3.762, "c": 3.779}, "sites": [["V", "1a", 0, 0, 0], ["Co", "1g", 0, 0.5, 0.5], ["Ru", "1f", 0.5, 0.5, 0], ["Ir", "1d", 0.5, 0, 0.5]], "relaxed_in": "r²SCAN", "starting_structure": "a calculated one from the Alexandria database"}, "ground_state": {"method": "r²SCAN", "program": "our DFT code", "energy_above_hull_meV_per_atom": 67, "magnetic_order": "antiferromagnetic"}, "notes_on_the_results": {"notes": ["Within 1.5 eV of the Fermi level the density of states, per eV and atom and averaged over about 0.1 eV, is highest (1.93) at +1.40 eV. Within 1.5 eV of the Fermi level it is lowest (0.57) at +0.50 eV."]}, "run_times": {"this_property": ["Our DFT code, r²SCAN single point with density of states (8 atoms, 490 k-points, 3,042-point k-mesh for the density of states, spin-polarised): 45 s on 16 vCPUs (AMD EPYC)."]}}